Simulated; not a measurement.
{"formula": "C12H12N6O8", "space_group": "P2_1/c", "property": "spin–orbit splittings at the band edges", "method": {"name": "r²SCAN with spin–orbit coupling", "program": "dft", "known_error": "In our tests on 11 semiconductors with no atom heavier than tellurium, r²SCAN's split-off energies were typically 5% under the measured ones (in Carrier and Wei, arXiv:cond-mat/0403409), while its gaps are usually too narrow, and its spin splittings have had only one test against measurement (Sakano et al., arXiv:1205.3005)."}, "notes": ["The bands, and so the gap, were made self-consistent with spin–orbit coupling, with no atom moved.", "The crystal has an inversion, which with time reversal keeps every level twofold, so no band's spins are split.", "Coordinates of k are in the reciprocal axes of the conventional cell.", "The remaining notes are on the crystal's structure and ground state.", "In a crystal of molecules, the gap in r²SCAN+rVV10 was typically 35 to 45% narrower than by G₀W₀ in our tests."], "structure": {"cell": {"a": 5.175, "b": 6.324, "c": 21.667, "beta": 99.14}, "sites": [["C", "4e", 0.0546, 0.2311, 0.3337], ["C", "4e", 0.1376, 0.5769, 0.3837], ["C", "4e", 0.3149, 0.8687, 0.8376], ["C", "4e", 0.3248, 0.0065, 0.5401], ["C", "4e", 0.3675, 0.1814, 0.506], ["C", "4e", 0.3955, 0.0496, 0.8004], ["H", "4e", 0.135, 0.6438, 0.5984], ["H", "4e", 0.1896, 0.0075, 0.5735], ["H", "4e", 0.2094, 0.7452, 0.3044], ["H", "4e", 0.2717, 0.1689, 0.0109], ["H", "4e", 0.2962, 0.1528, 0.2696], ["H", "4e", 0.4879, 0.7148, 0.3607], ["O", "4e", 0.0677, 0.5655, 0.1711], ["O", "4e", 0.0933, 0.6986, 0.4244], ["O", "4e", 0.4126, 0.656, 0.5647], ["O", "4e", 0.4172, 0.5426, 0.7277], ["N", "4e", 0.0156, 0.1159, 0.8763], ["N", "4e", 0.246, 0.2275, 0.7978], ["N", "4e", 0.4564, 0.6761, 0.0341]], "relaxed_in": "r²SCAN+rVV10", "starting_structure": "a measured one from the Crystallography Open Database"}, "values": {"r²SCAN_gap_without_the_coupling_eV": 2.7, "r²SCAN_gap_with_the_coupling_eV": 2.7, "valence_top_at": "near k = (0.25, 0.08, −0.33)", "conduction_bottom_at": "zone-boundary point k = (0.5, 0.5, −0.5)", "valence_spin_splitting_meV": 0, "valence_spin_splitting_coefficient_α_eV_Å": 0, "conduction_spin_splitting_meV": 0, "conduction_spin_splitting_coefficient_α_eV_Å": 0}, "ground_state": {"method": "r²SCAN+rVV10", "program": "dft", "energy_above_hull_meV_per_atom": 236, "magnetic_order": "none"}, "notes_on_the_results": {"notes": ["Without the coupling, neither edge is a threefold level that lies clear of the other bands, so no split-off energy is given.", "The remaining notes are on the crystal's structure and ground state.", "Its volume ends 7% smaller than in the measured structure from which it began. The calculation leaves out thermal and zero-point expansion."]}, "run_times": {"this_property": ["r²SCAN single point, 2 runs (76 atoms): 30 s (18 k-points) and 34 s (60 k-points) on 16 vCPUs (Intel Xeon).", "r²SCAN single point with band energies, 3 runs (76 atoms, 18 k-points): from 21 s (bands at 20 k-points) to 68 s (bands at 48 k-points) on 16 vCPUs (Intel Xeon), summing to 2.3 min.", "r²SCAN+SOC single point with band energies (76 atoms, 18 k-points, with a search for the band edges over many further k-points): 24 s on 16 vCPUs (AMD EPYC).", "Together these used 61 vCPU-minutes."]}}